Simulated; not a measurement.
{"formula": "Mg3Pd7P2", "space_group": "Cmmm", "property": "band gap", "method": {"name": "HSE06, without phonons or spin–orbit coupling", "program": "dft", "known_error": "In our tests HSE06 closed several narrow gaps, of up to 0.3 eV, and an optical one of 0.75 eV. A zero can also be false where the real crystal has a lower symmetry."}, "values": {"band_gap_eV": 0.0}, "structure": {"cell": {"a": 3.965, "b": 25.605, "c": 3.851}, "sites": [["Mg", "2a", 0, 0, 0], ["Mg", "4i", 0, 0.1906, 0], ["Pd", "2c", 0.5, 0, 0.5], ["Pd", "4i", 0, 0.42, 0], ["Pd", "4j", 0, 0.0809, 0.5], ["Pd", "4j", 0, 0.2834, 0.5], ["P", "4j", 0, 0.3704, 0.5]], "relaxed_in": "r²SCAN", "starting_structure": "a calculated one from the Alexandria database"}, "ground_state": {"method": "r²SCAN", "program": "dft", "energy_above_hull_meV_per_atom": 73, "band_gap_eV": 0.0, "magnetic_order": "none"}, "run_times": {"this_property": ["HSE06 single point with band energies (12 atoms, 100 k-points, bands at 11 k-points): 34 s on 16 vCPUs (AMD EPYC)."]}}